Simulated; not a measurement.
{"formula": "CdGeAs2", "space_group": "I-42d", "property": "the gap's shift by zero-point motion and by warming, and its slope", "method": {"name": "the gap with temperature, starting from the crystal as relaxed in r²SCAN+rVV10", "program": "VASP 6.6.1; our DFT code; the learned potential PET-OMAD; the learned potential PET-MAD", "settings": {"functional": "r2SCAN"}, "run_in": "r²SCAN", "in_general": "Second-order perturbation theory (Allen, Heine and Cardona, non-adiabatic) shifts the ground state's band edges by PBEsol's or r²SCAN's harmonic phonons, corrected for long polar waves. Thermal expansion comes from a learned potential, which relaxes the crystal itself, and its effect from the ground state's method. Anharmonicity, spin–orbit coupling and excitons are omitted. PBE's zero-point shifts mostly lie within 25% of measured ones (Miglio and others, 2020), and slopes are usually too gentle. A run that names no functional takes r²SCAN where the tool allows that for the crystal, and otherwise PBEsol. In our tests on 15 crystals, r²SCAN's zero-point shifts were 40% over measured ones at the median. PBEsol's shifts are ABINIT's or Quantum ESPRESSO 7.5's, with our own pseudopotentials. r²SCAN's are VASP's, from displaced supercells. Our scripts join the sums and work out α, the expansion, supercells' force constants and, outside ABINIT, the longest waves."}, "values": {"zero-point_shift_of_the_gap_with_r²SCAN's_phonons_in_meV": null, "shift_of_the_gap_at_300_K_from_the_static_crystal's_with_r²SCAN's_phonons_in_meV": null, "change_of_the_gap_with_temperature_near_300_K_with_r²SCAN's_phonons_in_meV/K": null, "change_of_the_gap_with_temperature_near_300_K_at_a_fixed_lattice_with_r²SCAN's_phonons_in_meV/K": null, "zero-point_shift_of_the_gap_at_a_fixed_lattice_with_r²SCAN's_phonons_in_meV": null, "shift_of_the_gap_at_300_K_at_a_fixed_lattice_with_r²SCAN's_phonons_in_meV": null, "band_gap_at_300_K_with_r²SCAN's_phonons_in_eV": null, "Fröhlich_coupling_α_of_the_more_strongly_coupled_carrier_with_r²SCAN's_phonons": null}, "structure": {"cell": {"a": 5.956, "c": 11.243}, "sites": [["Cd", "4a", 0, 0, 0], ["Ge", "4b", 0, 0, 0.5], ["As", "8d", 0.2784, 0.25, 0.125]], "relaxed_in": "r²SCAN+rVV10", "starting_structure": "a calculated one from the Materials Project"}, "notes_on_the_results": {"notes": ["The gap with temperature, by the non-adiabatic theory of Allen, Heine and Cardona in VASP, with r²SCAN's electrons and harmonic phonons in the ground state's own cell: no result. The long polar waves need the crystal's Born charges, which couldn't be had. The response to a field didn't converge with the k-points."]}, "run_times": {"this_calculation": ["Our DFT code, r²SCAN single point (8 atoms, 200 k-points): 19 s on 4 vCPUs (Intel Xeon).", "Our DFT code, r²SCAN DFPT permittivity and Born charges with their ground state (8 atoms, 200 k-points, 800-point k-mesh for the field's response in a reduced basis): 3.2 min on 16 vCPUs (AMD EPYC).", "Our DFT code, r²SCAN DFPT permittivity and Born charges with their ground state (8 atoms, 800 k-points, 1,920-point k-mesh for the field's response in a reduced basis): 15 min on 32 vCPUs (Intel Xeon).", "The learned potential PET-OMAD, relaxation, and quasi-harmonic phonons in supercells (8-atom unit cell): 1.8 min on 4 vCPUs (AMD EPYC).", "Our DFT code, r²SCAN+rVV10 single point, 7 runs (8 atoms, 200 k-points): 33 to 35 s each on 4 vCPUs (AMD EPYC), summing to 3.9 min.", "Our DFT code, r²SCAN+rVV10 single point with band energies, 7 runs (8 atoms, 147 k-points, bands at 70 k-points): 41 to 55 s each on 4 vCPUs (AMD EPYC), summing to 5.5 min.", "The learned potential PET-MAD, relaxation, and quasi-harmonic phonons in supercells (8-atom unit cell): 2.8 min on 4 vCPUs (AMD EPYC).", "Together these used 9.6 vCPU-hours."]}}